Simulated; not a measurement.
{"formula": "Cu2HgSiTe4", "space_group": "I-42m", "property": "orbital make-up of the electronic states", "method": {"name": "r²SCAN+rVV10, with Löwdin's projections of the states", "program": "our DFT code", "known_error": "In our tests on 61 crystals, our DFT code and VASP agreed within 0.05 eV on a centre and 1 point on a share nine times in ten, but another choice of orbitals often changes a share by 10 to 60% of itself, and typically moves a centre by 0.1 eV, or by 0.3 for an early metal's d and 0.7 for a metal's p."}, "notes": ["Our DFT code projects the states on free atoms' orbitals, made orthogonal by Löwdin's method, and our own script averages over energy, so counts and shares are approximate.", "A shell's centre is the mean energy of the middle 80% of its filled states, over all its element's atoms, and its marks are the means around their 10% and 90% points. Its count includes its share of the bonds, so a formally empty shell has one too.", "Energies are from the valence-band top, and states are counted down to −12 eV, or −17 for Hg 5d, Si 3p, Te 5s and Te 5p. A shell may have gaps between its marks, so its centre is a mean and needn't be a level. Weight in a distant band can pull a mark far out, and the centre too.", "The shares of the highest filled and the lowest empty state are means over any states that are degenerate with them. Those within 0.3 eV can differ, since a flatter band nearby can outweigh that state.", "These states are calculated without spin–orbit coupling, which would split Hg 5d and Te 5p, and could mix or swap the make-up of the band edges.", "The remaining notes are on the crystal's structure and ground state.", "The ground state's two gaps alone don't show whether spin–orbit coupling has inverted the bands.", "r²SCAN+rVV10 puts Cu's and Ag's filled d levels too high, so such a compound's gap is typically 0.6 to 1.1 eV too narrow, and can close.", "With spin–orbit coupling a gap in r²SCAN+rVV10 is usually too narrow, unless the bands are inverted, so it needn't be nearer the real one than the gap without."], "caution": "Some of these results are doubtful; see the notes after them.", "structure": {"cell": {"a": 6.117, "c": 11.78}, "sites": [["Cu", "4d", 0, 0.5, 0.25], ["Hg", "2a", 0, 0, 0], ["Si", "2b", 0, 0, 0.5], ["Te", "8i", 0.2295, 0.2295, 0.3646]], "relaxed_in": "r²SCAN+rVV10", "starting_structure": "a calculated one from the Materials Project"}, "values": {"filled_shells": {"Cu 3d": {"electrons_per_atom": 9.8, "centre_eV": -2.42, "lower_mark_eV": -3.6, "upper_mark_eV": -1.3}, "Hg 5d": {"electrons_per_atom": 10.0, "centre_eV": -7.43, "lower_mark_eV": -7.8, "upper_mark_eV": -6.7}, "Si 3p": {"electrons_per_atom": 2.5, "centre_eV": null, "lower_mark_eV": null, "upper_mark_eV": -1.9}, "Te 5s": {"electrons_per_atom": 1.8, "centre_eV": -11.85, "lower_mark_eV": -13.0, "upper_mark_eV": -6.8}, "Te 5p": {"electrons_per_atom": 4.5, "centre_eV": -3.36, "lower_mark_eV": -6.3, "upper_mark_eV": -0.9}}, "shares_within_0.3_eV_of_the_valence_band_top_percent": {"Te 5p": 63, "Cu 3d": 29, "Si 3p": 2, "Hg 5d": 1, "Te 5s": 1, "the rest": 5}, "shares_within_0.3_eV_of_the_conduction_band_bottom_percent": {"Te 5p": 36, "Te 5s": 10, "Si 3p": 5, "Cu 3d": 4, "the rest": 45}, "shares_of_the_highest_filled_state_percent": {"Te 5p": 62, "Cu 3d": 29, "Te 5s": 2, "Si 3p": 2, "Hg 5d": 1, "the rest": 3}, "shares_of_the_lowest_empty_state_percent": {"Te 5p": 31, "Te 5s": 11, "Si 3p": 5, "Cu 3d": 4, "the rest": 49}}, "ground_state": {"method": "r²SCAN+rVV10", "program": "our DFT code", "energy_above_hull_meV_per_atom": 0, "magnetic_order": "none"}, "notes_on_the_results": {"notes": ["Part of Si 3p lies far down, among the s bands, which pull its lower mark down to −12.0 eV, and can pull its centre too, which comes out at −5.42 eV, so neither is given as a value.", "The rest of the states lies in shells that aren't named, such as most elements' outer s, or in no orbital, as between the atoms. At the conduction-band bottom it is so large that the named shells are a poor description. Most metals' empty p shells aren't projected on, so their neighbours' counts and shares take in part of that weight."]}, "run_times": {"this_property": ["Our DFT code, r²SCAN+rVV10 single point with density of states (8 atoms, 6×6×6 k-mesh, 10×10×10 k-mesh for the density of states): 22 s on 16 vCPUs (AMD EPYC)."]}}